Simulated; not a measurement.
{"formula": "C9H14ClNO4", "space_group": "P-1", "property": "relaxed structure and formation energy", "method": {"name": "r²SCAN+rVV10", "program": "dft", "known_error": "On molecular and organic crystals with hydrogen in our tests, none with a Hubbard U, it put 14 formation energies 0.1 eV per atom below their measured enthalpies, and made volumes 5% too small, on average. Its competing phases and elements may have used any of our builds. Put on one zero, their energies agreed within 0.13 meV per atom in nine of ten, but about one magnetic run in fifty ended in another state."}, "notes": ["The hull is built from a list of measured and predicted phases of these elements, in the same method. Most of those were relaxed by a learned potential and then loosely by DFT, which in a few left the potential's cell as it was.", "The formation energy leaves out zero-point energy, which matters with so much hydrogen, and in our tests those of compounds rich in N–H bonds lay 0.06 to 0.19 eV per atom below their measured enthalpies.", "The cohesive energy is relative to free atoms, and not to free molecules.", "An organic compound can lie far above the hull and still keep, since its bonds change only over high barriers.", "The groups are judged by their atoms' distances, and leave out bonds to metals.", "A label such as C1 counts that element's sites, in the structure's order.", "The formation energy is relative to graphite, H₂ molecules, O₂ molecules, N₂ molecules and Cl₂ molecules.", "Our list of phases has no other structure of this formula, so none was compared.", "In a crystal of molecules, the gap in r²SCAN+rVV10 was typically 35 to 45% narrower than by G₀W₀ in our tests."], "values": {"formation_energy_eV_per_atom": -0.175, "energy_above_hull_meV_per_atom": 435, "cohesive_energy_eV_per_atom": 4.3, "band_gap_eV": 4.66, "gap_is_direct": false, "least_direct_gap_eV": 4.76, "density_g_per_cm3": 1.54, "volume_Å3_per_atom": 8.78, "magnetic_order": "none", "covalent_groups_of_non_metals_per_formula_unit": {"C9H14N": 1, "ClO4": 1}, "dimensions_of_bonding": 0, "is_polar": false, "nearest_neighbours_Å": {"H–N": 1.03, "C–H": 1.08, "C–C": 1.39, "O–Cl": 1.44}, "neighbours": {"C1, C6 and C9": "3 H at 1.09 to 1.10 Å and 1 C at 1.50 Å", "C2, C5 and C7": "3 C at 1.39 to 1.50 Å", "C3": "2 C at 1.39 Å and 1 N at 1.47 Å", "C4 and C8": "1 H at 1.08 to 1.09 Å and 2 C at 1.39 to 1.40 Å (C–C–C 122°)", "H1, H3, H4, H5, H7, H8, H9, H10, H12, H13 and H14": "1 C at 1.08 to 1.10 Å", "H2, H6 and H11": "1 N at 1.03 Å, facing 1 O at 1.88 to 1.98 Å (N–H···O 145 to 159°)", "O1, O2, O3 and O4": "1 Cl at 1.44 to 1.46 Å", "N": "3 H at 1.03 Å and 1 C at 1.47 Å", "Cl": "4 O (1 at 1.44, 2 at 1.45 and 1 at 1.46 Å)"}, "lowest_mixture_of_other_formulas": [{"formula": "H2O", "space_group": "R-3", "share_of_atoms": 0.414, "formation_energy_eV_per_atom": -1.067, "structure_is_from": "the Materials Project"}, {"formula": "C", "share_of_atoms": 0.293}, {"formula": "NH4Cl", "space_group": "P-43m", "share_of_atoms": 0.207, "formation_energy_eV_per_atom": -0.706, "structure_is_from": "the Materials Project"}, {"formula": "CH4", "space_group": "I-43m", "share_of_atoms": 0.086, "formation_energy_eV_per_atom": -0.258, "structure_is_from": "the Materials Project"}], "energy_above_that_mixture_meV_per_atom": 435}, "measured": ["Measured at an unlisted temperature: a = 7.158 Å, b = 8.594 Å, c = 9.064 Å, α = 88.74°, β = 79.19° and γ = 87.02° (Zhang et al., Journal of Materials Chemistry, 2012; COD 7207939). The relaxed volume is 6.9% smaller. In the measured cell, the relaxed fractional coordinates put every atom but H within 0.21 Å of its measured place, and every H within 0.37 Å. A measured place of H is often rough, above all where it was found with X-rays, which hardly see H and put it too near the atom that it is bonded to. One Cl atom's 4 nearest O in the measured crystal lie at a mean of 1.41 Å, and in the relaxed one the same atoms lie at a mean of 1.45 Å. Either the calculation or the measurement may be at fault, since published coordinates are often much less sure than the cell.", "Measured: volume 9.43 Å³/atom (293 K, diffraction)."], "structure": {"cell": {"a": 7.044, "b": 8.353, "c": 8.94, "alpha": 89.18, "beta": 75.88, "gamma": 86.26}, "sites": [["C", "2i", 0.1901, 0.022, 0.2446], ["C", "2i", 0.2189, 0.1385, 0.3619], ["C", "2i", 0.2185, 0.3028, 0.3323], ["C", "2i", 0.2516, 0.0873, 0.5029], ["C", "2i", 0.2499, 0.4159, 0.4352], ["C", "2i", 0.2479, 0.5921, 0.4], ["C", "2i", 0.2829, 0.1953, 0.6108], ["C", "2i", 0.2815, 0.3584, 0.5749], ["C", "2i", 0.3154, 0.1363, 0.7623], ["H", "2i", 0.0487, 0.0455, 0.2157], ["H", "2i", 0.0621, 0.3098, 0.164], ["H", "2i", 0.1054, 0.6386, 0.3839], ["H", "2i", 0.176, 0.14, 0.8499], ["H", "2i", 0.1946, 0.8997, 0.2877], ["H", "2i", 0.1688, 0.4783, 0.1731], ["H", "2i", 0.2546, 0.9598, 0.5285], ["H", "2i", 0.2789, 0.6581, 0.4946], ["H", "2i", 0.3068, 0.4436, 0.6571], ["H", "2i", 0.3046, 0.0271, 0.1376], ["H", "2i", 0.3063, 0.3189, 0.0951], ["H", "2i", 0.3767, 0.0127, 0.7537], ["H", "2i", 0.3585, 0.6178, 0.2951], ["H", "2i", 0.413, 0.211, 0.804], ["O", "2i", 0.119, 0.6686, 0.0637], ["O", "2i", 0.2026, 0.7378, 0.7996], ["O", "2i", 0.3727, 0.5172, 0.8901], ["O", "2i", 0.4226, 0.782, 0.9555], ["N", "2i", 0.1872, 0.3556, 0.1825], ["Cl", "2i", 0.2807, 0.6762, 0.927]], "relaxed_in": "r²SCAN+rVV10", "before_relaxation": {"source": "a measured one from the Crystallography Open Database", "space_group": "P-1", "cell": {"a": 7.158, "b": 8.594, "c": 9.064, "alpha": 88.74, "beta": 79.19, "gamma": 87.02}, "sites": [["C", "2i", 0.2009, 0.0279, 0.2405], ["C", "2i", 0.2249, 0.1453, 0.3559], ["C", "2i", 0.2272, 0.3034, 0.323], ["C", "2i", 0.2461, 0.0994, 0.4974], ["C", "2i", 0.249, 0.4136, 0.4253], ["C", "2i", 0.2498, 0.5856, 0.3891], ["C", "2i", 0.2691, 0.2043, 0.6048], ["C", "2i", 0.2701, 0.3609, 0.566], ["C", "2i", 0.2927, 0.1515, 0.759], ["H", "2i", 0.0855, 0.0536, 0.2039], ["H", "2i", 0.1009, 0.3227, 0.1508], ["H", "2i", 0.1279, 0.6208, 0.3682], ["H", "2i", 0.1712, 0.1573, 0.8254], ["H", "2i", 0.1945, 0.9257, 0.2857], ["H", "2i", 0.2138, 0.4559, 0.1631], ["H", "2i", 0.245, 0.9938, 0.5221], ["H", "2i", 0.2754, 0.6412, 0.4733], ["H", "2i", 0.2855, 0.4329, 0.6374], ["H", "2i", 0.3074, 0.0295, 0.1585], ["H", "2i", 0.3069, 0.3094, 0.1058], ["H", "2i", 0.344, 0.0459, 0.7554], ["H", "2i", 0.3468, 0.6043, 0.3028], ["H", "2i", 0.3781, 0.2175, 0.7951], ["O", "2i", 0.1237, 0.6644, 0.0437], ["O", "2i", 0.1933, 0.7318, 0.7922], ["O", "2i", 0.3668, 0.5334, 0.8864], ["O", "2i", 0.4038, 0.7871, 0.9476], ["N", "2i", 0.2106, 0.3526, 0.1709], ["Cl", "2i", 0.2715, 0.6818, 0.9171]]}}, "notes_on_the_results": {"notes": ["DFT reaches this structure both by itself and after a learned potential has taken the relaxation's first steps. No distortion of lower symmetry was looked for, except any that an order of spins or orbitals brings, so the crystal may be unstable against one.", "Its volume ends 7% smaller than in the measured structure from which it began. The calculation leaves out thermal and zero-point expansion.", "The strongest bonds, judged by their lengths, form separate C₉H₁₄N and ClO₄ groups, and the shortest contact between those is H–O at 1.88 Å. Between atoms other than H it is O–N at 2.86 Å.", "No moments survive from a start with parallel spins.", "The band gap is indirect, from the zone-boundary point k = (0, 0.5, −0.5) to the zone-boundary point k = (0.5, 0.5, 0.5). The least direct gap lies at a point near k = (0.3, 0.5, 0.12). Here k is in the reciprocal axes of the conventional cell."]}, "run_times": {"relaxation_and_ground_state": ["The learned potential PET-MAD, first guess at the structure, which DFT may not use (58 atoms): 54 s on 4 vCPUs (AMD EPYC).", "r²SCAN+rVV10 single point, 2 runs (58 atoms, 24 k-points, spin-polarised): 12 to 25 s each on 16 vCPUs.", "r²SCAN+rVV10 relaxation, 4 runs (58 atoms): from 10 s (24 k-points, 2 steps) to 55 s (24 k-points, 12 steps) on 16 vCPUs, summing to 89 s.", "r²SCAN+rVV10 single point with band energies, 3 runs (58 atoms, 24 k-points): from 17 s (bands at 15 k-points) to 23 s (bands at 59 k-points) on 16 vCPUs, summing to 60 s.", "Together these used 53 vCPU-minutes."]}}